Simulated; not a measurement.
{"formula": "BaSi6ON8", "space_group": "Imm2", "property": "large polarons", "method": {"name": "r²SCAN, by Fröhlich's model and Feynman's solution of it, from the band masses, the Born charges and the vibrations at Γ", "program": "dft", "known_error": "In our tests on six simple semiconductors and halides, the electrons' coupling lay within 20% of the value that follows from measurements in five (listed by Devreese, arXiv:cond-mat/0004497) and was half of it in CuCl (whose measured phonon we took from memory), and holes, edges of d or f bands and compounds of Pb, Bi or Po weren't tested."}, "notes": ["Masses are in electron masses, at the polar phonons' energy from each band edge, and α is the Fröhlich coupling. The model leaves out short-range forces, which can trap a carrier whatever its α.", "Here k is in the reciprocal vectors of the cell that is given.", "The remaining notes are on the crystal's structure and ground state.", "The gap in r²SCAN is typically 20 to 30% too narrow, by our tests."], "values": {"electron_frohlich_coupling": 2.99, "electron_polaron_binding_meV": 168, "electron_polaron_mass_m_e": 2.0, "hole_frohlich_coupling": 4.52, "hole_polaron_binding_meV": 261, "hole_polaron_mass_m_e": null, "mean_longitudinal_polar_phonon_meV": 54}, "structure": {"cell": {"a": 8.121, "b": 9.716, "c": 4.841}, "sites": [["Ba", "2a", 0, 0, 0], ["Si", "4d", 0, 0.3389, 0.4616], ["Si", "8e", 0.1959, 0.3406, 0.9653], ["O", "2b", 0, 0.5, 0.3791], ["N", "4c", 0.2281, 0, 0.4358], ["N", "4d", 0, 0.3121, 0.8112], ["N", "8e", 0.1747, 0.2776, 0.3038]], "relaxed_in": "r²SCAN", "starting_structure": "a calculated one from the Materials Project"}, "ground_state": {"method": "r²SCAN", "program": "dft", "energy_above_hull_meV_per_atom": 0, "magnetic_order": "none"}, "notes_on_the_results": {"notes": ["ε∞ is 3.97 and ε₀ is 11.7, and 1/ε∞ − 1/ε₀, as a mean over directions, is 0.166. The longitudinal polar modes that screen most lie between 12 and 148 meV. One mean stands for them only roughly.", "Electrons, at the zone-boundary point k = (0.5, 0, 0.5): the conductivity mass is 0.95, and α uses ⟨√m⟩² = 0.99. Summed over the polar modes, α is 2.99, and with a mean phonon of 54 meV the length √(ħ/2mω) is 8.5 Å. The polaron is bound by 168 meV, and its mass is 2.0. With the band's anisotropy, the coupling adds to the polaron's mass, to first order, as α = 3.47 would in a round band. By direction and band, the masses run from about 0.61 to 3.1 or more, so one mass stands for them only roughly. Another valley at a point near k = (0, 0.47, 0), 0.10 eV further from the gap, is left out.", "Holes, at the zone-boundary point k = (0, 1, 0): the conductivity mass is 2.4, and α uses ⟨√m⟩² = 2.3. Summed over the polar modes, α is 4.52, and with a mean phonon of 54 meV the length √(ħ/2mω) is 5.6 Å. The polaron is bound by 261 meV, and its mass is 9.2. With the band's anisotropy, the coupling adds to the polaron's mass, to first order, as α = 5.38 would in a round band. By direction and band, the masses run from about 1.1 to 6.7 or more, so one mass stands for them only roughly. So heavy a carrier, with so short a length, may really be a small polaron, which this model doesn't describe. The band is no ellipsoid, and by a rough estimate its warping could change the polaron's mass by over a fifth. So the polaron's mass counts as no value. Another valley at the zone-boundary point k = (0.5, 0.5, 0), 0.11 eV further from the gap, is left out.", "Each band within 0.12 eV of an edge is calculated out to 0.4 Å⁻¹ from it, and interpolated smoothly between the calculated directions. The conductivity mass is from the carriers' mean squared speed in those bands, by Boltzmann's weights. Their kT is set to two fifths of the phonons' energy, so that a parabolic band's current would be carried at that energy.", "For the coupling and the range of masses, a band is taken as a parabola in each direction, which understates α and the polaron's mass where it flattens further out. Where it doesn't reach the phonons' energy, the parabola is fitted where it comes nearest to that, and is rough. In the coupling, a split-off band counts by its Boltzmann factor at 300 K, or is left out if it's over 0.04 eV away and flat in some direction. A polaron's mass is the conductivity mass times the factor that Feynman's whole solution gives for the ellipsoid that best fits its band."]}, "run_times": {"this_property": ["r²SCAN DFPT Γ-point phonons, permittivity and Born charges with their ground state (16 atoms, 45 k-points, 96-point k-mesh for the field's response in a reduced basis): 3.3 min on 16 vCPUs (Intel Xeon).", "r²SCAN single point with band energies (16 atoms, 45 k-points, bands at 105 k-points): 12 s on 16 vCPUs (AMD EPYC).", "r²SCAN single point with band energies, 22 runs (16 atoms, 45 k-points): from 8 s (bands at 7 k-points) to 37 s (bands at 10 k-points) on 4 vCPUs, summing to 6.0 min.", "Together these used 80 vCPU-minutes."]}}